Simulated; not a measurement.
{"material": "amorphous In₁₁Se₈₉", "family": "infrared chalcogenide glasses", "design": {"base": "Se", "second": "In", "second_percent": 11, "third": null, "third_percent": 0, "fourth": null, "fourth_percent": 0}, "nominal_atomic_percent": {"In": 11.0, "Se": 89.0}, "method": "A learned potential (a NEP) made 4 melts of about 100 atoms at 1400 K. The DFT code then cooled them on r²SCAN+rVV10's own forces, from 1200 to 300 K at 14 K/ps under 0.3 GPa, at Γ, with large-core PAW datasets, a cutoff of 300 eV, a smearing of 0.15 eV, steps of 10 fs and a loose convergence of the electrons. It then relaxed the atoms and the volume at 0 K, with its usual datasets. The load was chosen to bring six trial glasses near their measured densities when a learned potential cooled them. So fast a quench leaves more disorder than a real glass has, and the composition may really crystallise or unmix. The DFT code calculated the cells in r²SCAN+rVV10 at Γ, without spin. A cell counts as relaxed if no force is over 0.15 eV/Å. A learned potential proposes how the ions follow a strain or a field, and directions in which it slides are pinned. That can leave one cell's modulus a fifth too high. The moduli are Voigt's averages, an upper bound. Neighbours are counted within 0.4 Å of the sum of their covalent radii but not across four-membered rings, and their means are over the atoms. The mean bond length averages each kind of bond's median. The formation energy is from the elements' crystals, in the same build and at the same cutoff but on their own k-meshes, with no correction. The electrons' responses are plain r²SCAN's. ε∞ and the Born charges are by perturbation theory, on a shifted 2×2×2 mesh. The spectrum is the DFT code's, of independent electrons on a 2×2×2 mesh, with the empty bands raised by HSE06's shift. Tauc's line is fitted where α is 100,000 to 400,000 per cm. The index is at 1550 nm, from that spectrum alone. The index leaves out the defects' absorption, below the Tauc gap or under 0.25 eV in r²SCAN. From that cut up to the foot of the range of Tauc's fit, or to 0.2 eV above the cut if that is higher, ε₂ is capped by a curve of Tauc's form, (1 − cut/E)², which is scaled to meet the spectrum there, so that ε₂ falls to zero with no step. That shape is a choice. The index's standard error holds the cut and the cap still. A nearly gapless cell's index can be a fifth from the others'. In plain r²SCAN the mean gap of the cells is 1.12 eV at Γ, but 1.03 eV on the spectrum's mesh, so a gap at Γ can overstate a cell's band gap.", "check_against_measurements": "None of these values has been checked against measurements.", "density_g_per_cm3": {"mean": 4.553, "standard_error": 0.028, "cells": 4}, "youngs_modulus_gpa": null, "refractive_index": {"mean": 2.736, "standard_error": 0.043, "cells": 4}, "static_dielectric_constant": {"mean": 11.025, "standard_error": 0.3, "cells": 3}, "tauc_gap_ev": {"mean": 1.363, "standard_error": 0.117, "cells": 4}, "mean_coordination": {"mean": 2.368, "standard_error": 0.013, "cells": 4}, "mean_bond_length_angstrom": {"mean": 2.467, "standard_error": 0.007, "cells": 4}, "formation_energy_ev_per_atom": {"mean": -0.076, "standard_error": 0.007, "cells": 4}, "reuss_lower_bound_on_youngs_modulus_gpa": null, "neighbours": {"In": {"Se": {"number": 4.136, "median_distance_angstrom": 2.637}}, "Se": {"In": {"number": 0.508, "median_distance_angstrom": 2.637}, "Se": {"number": 1.642, "median_distance_angstrom": 2.362}}}, "spectrum": {"note": "Near and below the gap it includes the defect states that so fast a quench leaves. There one cell's transition can dominate, and so coarse a mesh can exaggerate it.", "photon_energy_ev": [0.4, 0.9, 1.4, 1.9, 2.4, 2.9, 3.4, 3.9, 4.4], "epsilon_2": [0.0, 0.0, 0.345, 2.121, 4.718, 6.895, 8.034, 8.311, 7.668]}, "each_cells_hse06_gap_between_levels_at_gamma_ev": [1.669, 1.519, 1.55, 1.796], "hse06_shift_of_the_spectrum_ev": 0.546, "each_cells_refractive_index": [2.652, 2.749, 2.85, 2.69], "notes_on_the_results": {"why_null": "Values of youngs_modulus_gpa and reuss_lower_bound_on_youngs_modulus_gpa that aren't known to be sound are left out.", "remarks": ["Cell 3 gave no elastic constants. The learned potential, which proposes the ions' moves, kept sliding into other minima.", "Cell 3 gave no ions' response. The learned potential, which proposes the ions' moves, kept sliding into other minima.", "HSE06's highest filled and lowest empty levels at Γ may be a defect's.", "HSE06's shift is how much further apart it puts the six levels on each side of the gap, on average, than r²SCAN does.", "Tauc's line is fitted to the cells' mean r²SCAN spectrum of independent electrons, raised by HSE06's shift, where α is 100,000 to 400,000 cm⁻¹.", "The cells that have a spectrum have a mean density of 4.553 g/cm³.", "The index depends on the place and the shape of its cut. With a linear ramp from 0.2 eV below the cut to 0.2 eV above it, in place of the cap, it would be 2.744."]}, "run_times": ["melt and quench on a learned NEP in LAMMPS, and an anneal on PET-MAD-S 1.6, of which only 4 hot melts are used here, 6 runs (97 to 104 atoms): 1,015 to 1,123 s each on 4 vCPUs (AMD EPYC).", "r²SCAN+rVV10 dynamics in the DFT code, for one of a quench's four stages, 16 runs (97 to 104 atoms): 1,885 to 5,793 s each on 16 vCPUs (AMD EPYC, Intel Xeon).", "r²SCAN+rVV10 relaxation, 4 runs (97 to 104 atoms): 163 to 659 s each on 8 vCPUs (AMD EPYC, Intel Xeon).", "r²SCAN+rVV10 elastic constants in the DFT code, with the ions' moves proposed by the learned potential PET-MAD-S 1.6, 3 runs (97 to 104 atoms): 253 to 409 s each on 16 vCPUs (AMD EPYC, Intel Xeon).", "r²SCAN optical spectrum and HSE06 levels in the DFT code, 4 runs (97 to 104 atoms): 118 to 320 s each on 16 vCPUs (AMD EPYC, Intel Xeon).", "elastic constants in the DFT code, with no result: 138 s on 16 vCPUs (AMD EPYC).", "r²SCAN response to a field in the DFT code, 4 runs (97 to 104 atoms): 650 to 1,196 s each on 16 vCPUs (Intel Xeon).", "r²SCAN+rVV10 force constants in the DFT code, along moves proposed by the learned potential PET-MAD-S 1.6, 3 runs (97 to 104 atoms): 95 to 265 s each on 16 vCPUs (AMD EPYC, Intel Xeon).", "r²SCAN+rVV10 force constants in the DFT code, with no result: 146 s on 16 vCPUs (AMD EPYC)."]}